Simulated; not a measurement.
{"property": "hyperfine couplings of a paramagnetic defect, as ESR and ENDOR would see them", "host": "β-Ga₂O₃", "formula": "Ga2O3", "defect": "Ca on a site of Ga next to a vacancy of O", "symbol": "Ca_Ga–v_O", "charge": 0, "spin_S": "1/2", "lies_on": "site 1 of O's 3 kinds (3 Ga at a mean 1.91 Å in the crystal) and site 2 of Ga's 2 kinds (6 O at a mean 2.00 Å in the crystal)", "method": "Every coupling is calculated by DFT, and not measured, in the plane-wave PAW program VASP 6.6.1 (a patched build), with the tensors as in Szász, Hornos, Marsman and Gali (Phys. Rev. B 88, 075202). Each is under its method's name: the screened hybrid HSE06; DD-PBE0, an unscreened hybrid with a share of 1/ε∞ = 0.265 of exact exchange (with ε∞ from r²SCAN in our DFT code); the meta-GGA r²SCAN; or the GGA PBEsol. With less exact exchange a trapped carrier tends to spread further. The cell has 170 sites, on r²SCAN's lattice from our DFT code, with the Γ point alone, a cutoff of 405 eV and the PAW files Ca_sv_GW, Ga_d_GW and O. The starting structure and the spin came from an earlier search over sites, shapes and spins, in r²SCAN and HSE06 in our DFT code. HSE06 relaxed it at that spin, aiming at forces under 0.05 eV/Å. Each method was then made self-consistent at that one structure and spin, from HSE06's orbitals. The contact term includes VASP's perturbative term for the core's polarisation at O, which VASP finds with a GGA's potential in every method. It leaves out the frozen core's polarisation at Ca and Ga. The calculation is scalar-relativistic, with no spin–orbit coupling, and so has no g shift and no orbital term. It has no vibrations either. Nuclear spins, moments and abundances are from EasySpin's table, after Stone (IAEA INDC(NDS)-0658 and 0650).", "lab_check": "For nuclei other than transition-metal guests' own, the method passed its check against 73 measured couplings of 45 centres: HSE06's median error in a coupling's size was 7%, with 65 within 30%. DD-PBE0's was 7%, r²SCAN's 10% and PBEsol's 19%. HSE06's median error in 16 measured quadrupole couplings' sizes was 8%, and 58 of 71 centres had the point group of their source's model. Signs weren't checked, and many of the measured values were read from abstracts or from others' tables. Another 8 measured centres have no finished calculation.", "known_error": "In tests in HSE06 on a few centres, the largest coupling of the atom with the most spin changed by up to 7% in a cell twice as large (5 centres, in SiC, AlN, Si₃N₄ and HfO₂), by up to 3% with a higher cutoff and finer grids (9 centres), and by under 1% when relaxed further (10). In the first two of those tests, weaker couplings changed by up to 11% and 6%. All of those were at the Γ point. For five more centres in smaller cells of InGaZnO₄, In₂O₃ and ZnO, three of them at a mean-value point, the higher cutoff and finer grids changed none by over 4%. In narrower gaps the spin reaches further, and the errors are larger: for Se⁺ in Si, in PBEsol, 512 sites on a mesh changed the nearest Si's coupling by about 20%, and a weaker one by over a factor of two. Each PAW file was tested on a few small radicals or free ions, against all-electron X2C in PySCF in the same functional, with the coupling's operator by our own code. Each isotope below has VASP's error in a for the worst test with s-like spin, and for the worst with pure p or d spin, whose a comes from polarisation alone, where there was such a test. Those errors are percentages of the all-electron HSE06 value, and a positive one lies on the side away from zero. With p or d spin, much of r²SCAN's and PBEsol's difference from HSE06 in a is this error in the core's treatment, so b and the atoms' spins compare the functionals more fairly. The field gradients weren't tested in that way. Quadrupole couplings of B, Zn, Ga, Ge and In may be somewhat off. Searching 61 defects again, with three times the random moves, found a lower state at 7 of their 183 stable charges (4%).", "definitions": "Couplings are for H = S·A·I, with the state's whole spin S, and include the sign of the isotope's magnetic moment. The isotropic part a is the contact term. The axial part b is half of the dipolar principal value of largest size, so an axial tensor has a + 2b along its axis and a − b across it. At g = 2, 28.0 MHz splits a line by 1 mT. Vzz is the electric field gradient's principal value of largest size, and η is |Vxx − Vyy|/|Vzz|. In the methods other than HSE06, b and Vzz are from the principal values whose axes lie nearest to HSE06's. An atom's spin is the net spin, in electrons, of all the space that is nearer to it than to any other atom, so a vacancy's is shared among its neighbours. The parts by angular momentum are those within its PAW sphere, which misses much of a diffuse orbital and can take in some of a neighbour's. Places are in Å from the defect's middle. They and the axes are in the Cartesian frame of the primitive cell below. A small v is a vacancy.", "notes": ["In the search this charge was never the lowest, at any Fermi level in the gap, so it would be seen only out of equilibrium, as after light or irradiation."], "structure_in_HSE06": {"in_words": "One Ca lies on a 6-fold site of Ga, with 5 O at 2.14 to 2.31 Å. A 3-fold site of O is empty, 1.86 Å from the Ca.", "atoms_as_element_x_y_z_spin": ["Ca -0.18 0.75 0.51 0.09", "Ga -0.27 -0.76 -2.32 0.48", "O -2.30 0.76 0.24 0.00", "O 0.29 2.54 -0.64 0.00", "O 1.87 0.73 1.41 0.00", "Ga -0.26 -2.46 0.87 0.06", "O -0.31 2.42 2.09 0.00", "O -0.33 -0.93 2.08 0.01"]}, "spin_on_all_atoms_by_element": {"HSE06": {"Ca": 0.1, "Ga": 0.57, "O": 0.33}, "DD-PBE0": {"Ca": 0.1, "Ga": 0.57, "O": 0.33}, "r²SCAN": {"Ca": 0.09, "Ga": 0.57, "O": 0.35}, "PBEsol": {"Ca": 0.08, "Ga": 0.54, "O": 0.38}}, "isotopes": {"⁴³Ca": {"I": "7/2", "γ/2π_MHz/T": -2.869, "Q_barn": -0.0408, "natural_abundance_percent": 0.135, "tests_on_radicals": {"with s-like spin": {"all_electron_a_in_HSE06_MHz": -299, "VASP's_error_percent": {"HSE06": 2, "r²SCAN": 3, "PBEsol": 3}}, "VASP's_error_in_b_in_HSE06_percent": -3}}, "⁶⁹Ga": {"I": "3/2", "γ/2π_MHz/T": 10.248, "Q_barn": 0.171, "natural_abundance_percent": 60.108, "tests_on_radicals": {"with s-like spin": {"all_electron_a_in_HSE06_MHz": 1783, "VASP's_error_percent": {"HSE06": -1, "r²SCAN": -3, "PBEsol": 0}}, "with pure p spin": {"all_electron_a_in_HSE06_MHz": -310, "VASP's_error_percent": {"HSE06": 22, "r²SCAN": 31, "PBEsol": 5}}, "VASP's_error_in_b_in_HSE06_percent": -2}}, "¹⁷O": {"I": "5/2", "γ/2π_MHz/T": -5.774, "Q_barn": -0.0256, "natural_abundance_percent": 0.038, "tests_on_radicals": {"with s-like spin": {"all_electron_a_in_HSE06_MHz": -275, "VASP's_error_percent": {"HSE06": 3, "r²SCAN": 15, "PBEsol": 6}}, "with pure p spin": {"all_electron_a_in_HSE06_MHz": -58.8, "VASP's_error_percent": {"HSE06": 5, "r²SCAN": 69, "PBEsol": 19}}, "VASP's_error_in_b_in_HSE06_percent": 2}}}, "about_the_shells": "No symmetry was imposed on the runs. The approximate point group has those of the crystal's operations that keep the nearby atoms within 0.07 Å (0.2 Å in a flexible network, if its bonds match), and the main spins and their couplings within 15%, in HSE06 or on a mesh if one was run. Spins and tensors are averaged over it, since the supercell and its k-point often have less symmetry than the defect. Where they split like nuclei by more than that, the group found is too low. A shell is the nuclei of one element that lie about as far from the defect's middle and whose principal values match within about 5% of the largest, by symmetry or by chance. Its values are their mean, and its place, neighbours and axis are those of one of them. Only the defect's own atoms, those with the most spin and the most strongly coupled are given, and none that lies nearly as close to the defect's image in the next cell. The values are for one frozen structure, whose spin can be gathered on fewer atoms than ESR finds. A real centre that hops or tunnels between like distortions shows their average, and one on another of the host's sites may differ.", "approximate_point_group": "C1", "shells": [{"nucleus": "⁴³Ca", "count": 1, "role": "the defect's own", "place_Å": "-0.18 0.75 0.51", "from_the_nearest_atom_with_the_most_spin_Å": 3.21, "neighbours": "5 O at 2.14 to 2.31 Å", "spin_on_each_atom": {"HSE06": 0.095, "DD-PBE0": 0.095, "r²SCAN": 0.087, "PBEsol": 0.082}, "spin_in_its_sphere_in_HSE06": {"s": 0.012, "p": 0.005, "d": 0.014}, "isotropic_a_MHz": {"HSE06": -27.5, "DD-PBE0": -27.6, "r²SCAN": -26.7, "PBEsol": -26.0}, "axial_b_MHz": {"HSE06": -3.09, "DD-PBE0": -3.11, "r²SCAN": -3.15, "PBEsol": -2.51}, "principal_values_in_HSE06_MHz": [-33.6, -24.4, -24.4], "axis_of_b_in_HSE06": "-0.13 0.69 0.71", "quadrupole_coupling_eQVzz/h_MHz": {"HSE06": -6.91, "DD-PBE0": -6.91, "r²SCAN": -7.06, "PBEsol": -7.1}, "η_in_HSE06": 0.31}, {"nucleus": "⁶⁹Ga", "count": 1, "role": "the one with the most spin in HSE06", "place_Å": "-0.27 -0.76 -2.32", "neighbours": "3 O at 1.83 to 1.86 Å", "spin_on_each_atom": {"HSE06": 0.476, "DD-PBE0": 0.478, "r²SCAN": 0.46, "PBEsol": 0.393}, "spin_in_its_sphere_in_HSE06": {"s": 0.118, "p": 0.126, "d": 0.01}, "isotropic_a_MHz": {"HSE06": 2253, "DD-PBE0": 2265, "r²SCAN": 2257, "PBEsol": 1963}, "axial_b_MHz": {"HSE06": 82.2, "DD-PBE0": 83.0, "r²SCAN": 80.1, "PBEsol": 66.6}, "principal_values_in_HSE06_MHz": [2418, 2171, 2171], "axis_of_b_in_HSE06": "0.39 0.00 0.92", "quadrupole_coupling_eQVzz/h_MHz": {"HSE06": 22.8, "DD-PBE0": 22.6, "r²SCAN": 22.3, "PBEsol": 29.3}, "η_in_HSE06": 0.26}, {"nucleus": "¹⁷O", "count": 1, "place_Å": "-1.27 0.78 -2.51", "from_the_nearest_atom_with_the_most_spin_Å": 1.85, "neighbours": "3 Ga at 1.85 to 1.97 Å", "spin_on_each_atom": {"HSE06": 0.07, "DD-PBE0": 0.07, "r²SCAN": 0.07, "PBEsol": 0.067}, "spin_in_its_sphere_in_HSE06": {"s": 0.007, "p": 0.053}, "isotropic_a_MHz": {"HSE06": -59.8, "DD-PBE0": -60.1, "r²SCAN": -61.7, "PBEsol": -56.1}, "core's_part_of_a_in_HSE06_MHz": 8.19, "axial_b_MHz": {"HSE06": -11.2, "DD-PBE0": -11.3, "r²SCAN": -11.3, "PBEsol": -10.1}, "principal_values_in_HSE06_MHz": [-82.2, -49.0, -48.4], "axis_of_b_in_HSE06": "0.53 -0.55 0.64", "quadrupole_coupling_eQVzz/h_MHz": {"HSE06": 6.56, "DD-PBE0": 6.55, "r²SCAN": 6.4, "PBEsol": 6.46}, "η_in_HSE06": 0.11}, {"nucleus": "¹⁷O", "count": 1, "place_Å": "-1.28 -2.27 -2.58", "from_the_nearest_atom_with_the_most_spin_Å": 1.83, "neighbours": "3 Ga at 1.83 to 1.95 Å", "spin_on_each_atom": {"HSE06": 0.066, "DD-PBE0": 0.066, "r²SCAN": 0.067, "PBEsol": 0.065}, "spin_in_its_sphere_in_HSE06": {"s": 0.006, "p": 0.051}, "isotropic_a_MHz": {"HSE06": -49.5, "DD-PBE0": -49.7, "r²SCAN": -50.8, "PBEsol": -45.7}, "core's_part_of_a_in_HSE06_MHz": 8.06, "axial_b_MHz": {"HSE06": -10.8, "DD-PBE0": -10.9, "r²SCAN": -11.2, "PBEsol": -10.1}, "principal_values_in_HSE06_MHz": [-71.2, -38.9, -38.3], "axis_of_b_in_HSE06": "0.52 0.53 0.67", "quadrupole_coupling_eQVzz/h_MHz": {"HSE06": 6.71, "DD-PBE0": 6.69, "r²SCAN": 6.55, "PBEsol": 6.59}, "η_in_HSE06": 0.12}, {"nucleus": "¹⁷O", "count": 1, "place_Å": "1.06 -0.75 -3.62", "from_the_nearest_atom_with_the_most_spin_Å": 1.86, "neighbours": "4 Ga at 1.86 to 2.07 Å", "spin_on_each_atom": {"HSE06": 0.043, "DD-PBE0": 0.043, "r²SCAN": 0.043, "PBEsol": 0.043}, "spin_in_its_sphere_in_HSE06": {"s": 0.004, "p": 0.034}, "isotropic_a_MHz": {"HSE06": -34.3, "DD-PBE0": -34.3, "r²SCAN": -35.8, "PBEsol": -34.6}, "core's_part_of_a_in_HSE06_MHz": 5.33, "axial_b_MHz": {"HSE06": -7.22, "DD-PBE0": -7.28, "r²SCAN": -7.3, "PBEsol": -6.68}, "principal_values_in_HSE06_MHz": [-48.8, -27.3, -27.0], "axis_of_b_in_HSE06": "-0.35 -0.01 0.94", "quadrupole_coupling_eQVzz/h_MHz": {"HSE06": -2.45, "DD-PBE0": -2.43, "r²SCAN": -2.4, "PBEsol": -2.62}, "η_in_HSE06": 0.12}, {"nucleus": "¹⁷O", "count": 1, "place_Å": "-2.08 -2.25 0.28", "from_the_nearest_atom_with_the_most_spin_Å": 3.5, "neighbours": "3 Ga at 1.86 to 1.92 Å", "spin_on_each_atom": {"HSE06": 0.02, "DD-PBE0": 0.02, "r²SCAN": 0.02, "PBEsol": 0.019}, "spin_in_its_sphere_in_HSE06": {"s": 0.002, "p": 0.009}, "isotropic_a_MHz": {"HSE06": -17.2, "DD-PBE0": -17.0, "r²SCAN": -18.2, "PBEsol": -20.9}, "core's_part_of_a_in_HSE06_MHz": 1.19, "axial_b_MHz": {"HSE06": -2.05, "DD-PBE0": -2.09, "r²SCAN": -2.24, "PBEsol": -1.68}, "principal_values_in_HSE06_MHz": [-21.3, -15.2, -15.1], "axis_of_b_in_HSE06": "0.77 0.44 -0.45", "quadrupole_coupling_eQVzz/h_MHz": {"HSE06": 7.05, "DD-PBE0": 7.04, "r²SCAN": 6.92, "PBEsol": 6.96}, "η_in_HSE06": 0.22}, {"nucleus": "¹⁷O", "count": 1, "place_Å": "2.57 0.75 -1.71", "from_the_nearest_atom_with_the_most_spin_Å": 3.28, "neighbours": "3 Ga at 1.85 to 1.97 Å", "spin_on_each_atom": {"HSE06": 0.024, "DD-PBE0": 0.024, "r²SCAN": 0.024, "PBEsol": 0.023}, "spin_in_its_sphere_in_HSE06": {"s": 0.002, "p": 0.009}, "isotropic_a_MHz": {"HSE06": -13.9, "DD-PBE0": -13.8, "r²SCAN": -15.8, "PBEsol": -17.2}, "core's_part_of_a_in_HSE06_MHz": 1.3, "axial_b_MHz": {"HSE06": -2.03, "DD-PBE0": -2.06, "r²SCAN": -2.37, "PBEsol": -1.79}, "principal_values_in_HSE06_MHz": [-17.9, -11.9, -11.8], "axis_of_b_in_HSE06": "0.89 0.37 -0.27", "quadrupole_coupling_eQVzz/h_MHz": {"HSE06": 4.79, "DD-PBE0": 4.78, "r²SCAN": 4.61, "PBEsol": 4.61}, "η_in_HSE06": 0.49}, {"nucleus": "¹⁷O", "count": 1, "place_Å": "2.56 -2.26 -1.74", "from_the_nearest_atom_with_the_most_spin_Å": 3.26, "neighbours": "3 Ga at 1.83 to 1.96 Å", "spin_on_each_atom": {"HSE06": 0.024, "DD-PBE0": 0.024, "r²SCAN": 0.024, "PBEsol": 0.023}, "spin_in_its_sphere_in_HSE06": {"s": 0.002, "p": 0.009}, "isotropic_a_MHz": {"HSE06": -12.5, "DD-PBE0": -12.4, "r²SCAN": -14.3, "PBEsol": -15.5}, "core's_part_of_a_in_HSE06_MHz": 1.33, "axial_b_MHz": {"HSE06": -2.04, "DD-PBE0": -2.06, "r²SCAN": -2.39, "PBEsol": -1.85}, "principal_values_in_HSE06_MHz": [-16.6, -10.5, -10.4], "axis_of_b_in_HSE06": "0.90 -0.37 -0.25", "quadrupole_coupling_eQVzz/h_MHz": {"HSE06": 4.89, "DD-PBE0": 4.88, "r²SCAN": 4.71, "PBEsol": 4.73}, "η_in_HSE06": 0.42}], "agreement_between_methods": {"about": "Each is against HSE06. The overlap is 1 − Σ|s − s′|/Σ(|s| + |s′|) over all atoms, and is 1 where their spins are the same. The counts and the mean are over the shells above that have a principal value of 5 MHz or more in HSE06, and the mean is of the changes' sizes, in the principal value whose axis lies nearest to that of HSE06's largest. DD-PBE0 has nearly HSE06's share of exact exchange in this host, so their agreement is little test.", "DD-PBE0": {"overlap_of_the_atoms'_spins": 1.0, "shells_with_the_same_sign_of_a": "8 of 8", "same_strongest_shell": true, "mean_change_in_the_largest_principal_value_percent": 0}, "r²SCAN": {"overlap_of_the_atoms'_spins": 0.97, "shells_with_the_same_sign_of_a": "8 of 8", "same_strongest_shell": true, "mean_change_in_the_largest_principal_value_percent": 6}, "PBEsol": {"overlap_of_the_atoms'_spins": 0.9, "shells_with_the_same_sign_of_a": "8 of 8", "same_strongest_shell": true, "mean_change_in_the_largest_principal_value_percent": 10}}, "host_crystal": {"space_group": "C2/m", "primitive_cell_Å": ["0.0000 3.0398 0.0000", "-1.3888 0.0000 5.6410", "6.1283 -1.5199 0.0022"], "supercell_matrix": [[-2, -2, -1], [-4, 1, 0], [1, -1, -2]], "nearest_image_Å": 12.6}, "run_times": ["a rough start in PBEsol or PBEsol+U, an HSE06 relaxation, and the couplings in HSE06 and then in the three other methods, in VASP (169 atoms): 5,828 s on 32 vCPUs (AMD EPYC)."]}